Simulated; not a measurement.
{"fragment": "Zr(N(CH3)2)3", "formula": "ZrC6H18N3", "face": "D0₂₃-ZrAl₃(110)", "about": "Part of a network of reactions for the thermal atomic layer deposition of ZrAl3 on itself. The slab was cut from the crystal at rev-vdW-DF2's lattice (a = 4.007, c = 17.296 Å), and is 8.6 Å thick, with its lowest 57% of atoms held and Al outermost. In rev-vdW-DF2 it had the lowest surface energy of 26 endings of 5 low-index faces that aren't polar, each in its smallest cell, at chemical potentials midway between those of the film's equilibria with its two neighbouring solids. In rev-vdW-DF2's tests of this slab with Cl, CO and an adatom, a finer k-mesh than the energies' moved an energy of adsorption by up to 0.03 eV (1.9%), a wider cell (where the site was the same) by 0.01 eV (0.7%), and more held layers by 0.05 eV (3.6%), where the percentages are of those energies' mean size. The film is taken to be this form of the crystal, though it may grow in another, or be amorphous.", "method": "Plane-wave PAW DFT. rev-vdW-DF2 made the structures and vibrations, from starts that learned potentials proposed, and r²SCAN+rVV10, optB88-vdW and RPBE are single points on those structures. optB88-vdW is close kin to rev-vdW-DF2, so their agreement shows little, and RPBE has no dispersion, so it binds large fragments too weakly. A star marks what is adsorbed. Each fragment is alone in its cell on a clean face, where a film that grows is crowded and rough. Energies are electronic, with no zero-point energy unless they say so. The slab is Al110Zr30, with its lowest 80 atoms held, in a cell of 2.45 nm² by 27.5 Å, with a dipole correction. Its k-mesh is 2×2 shifted for structures and 2×2 shifted for energies, which are extrapolated from a Gaussian smearing of 0.2 eV. Each energy had a search for lower electronic states. rev-vdW-DF2's also tested for a magnet, and the other methods have spin only where it found one. Free molecules and solids were relaxed in rev-vdW-DF2 too, in cells and meshes of their own, and each method has one cutoff for them and the slab. Atoms count as bonded within 1.22 times the sum of their covalent radii plus 0.1 Å, and hollows of different stacking aren't told apart. Wavenumbers are with the slab held still, so by the reduced mass the stretch of a bond to one of its atoms is too low, by up to about half where that atom is much the lighter.", "search": "The learned potential PET-MAD relaxed 112 starts, which were made by docking it at random sites. It then tried 96 changes to the lowest. Another learned potential relaxed 144 more starts. DFT relaxed 4 of the proposed structures.", "known_errors": ["Against 9 binding energies of H, O and small molecules on Ru, Rh and Ir, derived from measurements, the mean absolute error was 0.33 eV (29% of the mean size) in rev-vdW-DF2, 0.49 (43%) in r²SCAN+rVV10, 0.33 (29%) in optB88-vdW and 0.29 (25%) in RPBE. In rev-vdW-DF2, all of them were too strong. RPBE's error is mostly that of NH₃ and two alkanes, which it binds too weakly or not at all. In rev-vdW-DF2, 7 differences between them of over 0.2 eV (0.61 on average) were 25% off, and 100% had the right sign. So rev-vdW-DF2 missed our pass mark (0.2 eV and 25%, with differences under 50% off and 85% right in sign). Trends between faces are barely tested. No measured case had a halogen, a precursor or a large ligand, or was on Mo or a compound.", "In all 26 whole reactions that were checked against tabulated enthalpies (of metal halides, carbonyls and RuO₄), all four methods put the way from the gaseous precursor to the film too far uphill, by a mean 1.6 to 1.9 eV a molecule (47% to 57% of the mean size). Their spread doesn't show this error, and how it's shared among the steps is unknown.", "A random 75 early fragments were searched again, about three times as hard and from another seed. In rev-vdW-DF2 that found a state over 0.1 eV lower (3% of a mean formation energy) in 6 of them, by at most 0.8 eV. The larger ones among them had had about 50 to 65 starts on PET-MAD, where later ones have 112."], "formation_energy_eV": {"reaction": "Zr(solid) + 6 CH4(g) + 3 NH3(g) → Zr(N(CH3)2)3* + 7.5 H2(g)", "rev-vdW-DF2": 1.91, "r²SCAN+rVV10": 2.32, "optB88-vdW": 1.62, "RPBE": 4.87, "range": "3.25 eV, 121% of their mean size (0.70 eV without RPBE)", "signs": "agree"}, "in_rev-vdW-DF2": {"bonded": "Zr to 4 Al and 1 Zr; N to 1 Al (×2)", "bonds_to_the_slab_Å": {"Zr1–Al(s)": [3.02, 3.02, 3.28, 3.3], "Zr1–Zr(s)": [3.09], "N15–Al(s)": [2.04], "N24–Al(s)": [2.03]}, "own_bonds_Å": {"Zr1–C2": 2.78, "Zr1–N6": 2.03, "C2–N6": 1.46, "N6–C7": 1.45, "Zr1–N15": 2.24, "C11–N15": 1.48, "N15–C16": 1.48, "Zr1–N24": 2.25, "C20–N24": 1.48, "N24–C25": 1.48}, "bader_charge_e": -0.41, "bader_charges_e": {"Zr1": 1.67, "C2": 0.31, "N6": -1.16, "C7": 0.34, "C11": 0.29, "N15": -1.36, "C16": 0.28, "C20": 0.28, "N24": -1.36, "C25": 0.29}, "work_function_eV": {"clean": 4.21, "with_it": 3.44}, "d_band_centre_of_the_bonded_atoms_when_clean_eV": 1.24, "largest_move_of_a_slab_atom_Å": 0.22, "poses_and_their_eV_above_it_on_the_structures_mesh": [["Zr to 4 Al and 1 Zr; N to 1 Al (×2)", 0.0], ["Zr to 5 Al; N to 1 Al (×2)", 0.03], ["Zr to 3 Al and 1 Zr; N to 1 Al (×2)", 0.23], ["Zr to 4 Al and 1 Zr; N to 1 Al (×3)", 0.28]], "structure_Å": "Zr1 0.00 0.00 1.62; C2 1.08 -0.38 4.15; H3 0.13 0.19 4.15; H4 1.84 0.26 4.64; H5 0.92 -1.27 4.79; N6 1.47 -0.76 2.80; C7 2.71 -1.51 2.77; H8 2.62 -2.44 3.37; H9 2.95 -1.80 1.74; H10 3.55 -0.92 3.18; C11 1.29 2.76 2.51; H12 2.18 2.34 2.02; H13 1.32 2.52 3.58; H14 1.33 3.86 2.39; N15 0.05 2.22 1.89; C16 -1.10 2.81 2.59; H17 -1.11 2.52 3.66; H18 -1.06 3.92 2.54; H19 -2.05 2.50 2.13; C20 -2.89 -0.24 2.83; H21 -2.53 0.04 3.84; H22 -3.09 0.68 2.25; H23 -3.85 -0.77 2.94; N24 -1.91 -1.09 2.13; C25 -1.74 -2.33 2.92; H26 -1.00 -3.00 2.44; H27 -1.40 -2.11 3.94; H28 -2.70 -2.88 2.98; Zr(s) 0.07 -0.31 -1.46; Al(s) -2.23 -1.40 0.15; Al(s) 0.22 -2.84 -0.05; Al(s) 0.01 2.46 -0.13; Al(s) 2.48 0.83 -0.35"}, "run_times": ["a search for a fragment's poses with the learned potential PET-MAD (168 atoms): 1,961 s on 16 vCPUs (Intel Xeon).", "relaxations with a learned potential, and not DFT (168 atoms): 41 s on one shared H100.", "rev-vdW-DF2 relaxation of a slab, 5 runs (140 to 168 atoms): 65 to 721 s each on 16 vCPUs (AMD EPYC, Intel Xeon).", "rev-vdW-DF2 single point on a slab, with a search for lower electronic states, 4 runs (140 to 168 atoms): 54 to 524 s each on 16 vCPUs (AMD EPYC).", "r²SCAN+rVV10 single point on a slab, with a search for lower electronic states, 2 runs (140 to 168 atoms): 302 to 318 s each on 16 vCPUs (AMD EPYC, Intel Xeon).", "optB88-vdW single point on a slab, with a search for lower electronic states, 2 runs (140 to 168 atoms): 87 to 90 s each on 16 vCPUs (Intel Xeon).", "RPBE single point on a slab, with a search for lower electronic states, 2 runs (140 to 168 atoms): 33 to 44 s each on 16 vCPUs (AMD EPYC).", "rev-vdW-DF2 force constants of an adsorbate by finite differences in the DFT code, 5 runs (168 atoms): 1,139 to 2,316 s each on 16 vCPUs (AMD EPYC, Intel Xeon)."]}